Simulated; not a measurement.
{"formula": "Cs2Th(BO3)2", "space_group": "R-3m", "property": "orbital make-up of the electronic states", "method": {"name": "r²SCAN, with Löwdin's projections of the states", "program": "our DFT code", "known_error": "In our tests on 61 crystals, our DFT code and VASP agreed within 0.05 eV on a centre and 1 point on a share nine times in ten, but another choice of orbitals often changes a share by 10 to 60% of itself, and typically moves a centre by 0.1 eV, or by 0.3 for an early metal's d and 0.7 for a metal's p."}, "notes": ["Our DFT code projects the states on free atoms' orbitals, made orthogonal by Löwdin's method, and our own script averages over energy, so counts and shares are approximate.", "A shell's centre is the mean energy of the middle 80% of its filled states, over all its element's atoms, and its marks are the means around their 10% and 90% points. Its count includes its share of the bonds, so a formally empty shell has one too.", "What a shell has below the lowest energy that is counted, as in the 2s bands of N, O and F, is left out, so its count can be short.", "Energies are from the valence-band top, and states are counted down to −12 eV, or −17 for Cs 5p. A shell may have gaps between its marks, so its centre is a mean and needn't be a level. Weight in a distant band can pull a mark far out, and the centre too.", "The shares of the highest filled and the lowest empty state are means over any states that are degenerate with them. Those within 0.3 eV can differ, since a flatter band nearby can outweigh that state.", "In reality the 5f states of Th are much changed by spin–orbit coupling and by correlation, which are left out, so their figures are only a rough guide.", "The rest of the states lies in shells that aren't named, such as most elements' outer s, or in no orbital, as between the atoms. At the lowest empty state it is so large that the named shells are a poor description. Most metals' empty p shells aren't projected on, so their neighbours' counts and shares take in part of that weight.", "The empty d shell of Cs isn't projected on, so the other atoms' shares take in part of that weight.", "The d shell of Th is wide enough to take in part of the neighbours' states, so its weight in the filled states can be too high.", "The f shell of Th is empty in the free atom, so its count is mixed in from other states, and its weight in the filled states depends much on the projection.", "r²SCAN puts the empty f levels of Th too low, so their share of the lowest empty states can be too high.", "These states are calculated without spin–orbit coupling, which would split Cs 5p, Th 5f and Th 6d.", "The remaining notes are on the crystal's structure and ground state.", "The gap in r²SCAN is typically 20 to 30% too narrow, by our tests."], "values": {"filled_shells": {"Cs 5p": {"electrons_per_atom": 5.9, "centre_eV": -7.04, "lower_mark_eV": -7.5, "upper_mark_eV": -5.9}, "Th 6d": {"electrons_per_atom": 1.5, "centre_eV": -3.46, "lower_mark_eV": -6.4, "upper_mark_eV": -1.3}, "Th 5f": {"electrons_per_atom": 0.6, "centre_eV": -2.22, "lower_mark_eV": -4.7, "upper_mark_eV": -0.8}, "B 2p": {"electrons_per_atom": 1.0, "centre_eV": -4.01, "lower_mark_eV": -5.5, "upper_mark_eV": -3.3}, "O 2p": {"electrons_per_atom": 4.9, "centre_eV": -2.43, "lower_mark_eV": -5.4, "upper_mark_eV": -0.7}}, "shares_within_0.3_eV_of_the_valence_band_top_percent": {"O 2p": 97, "Th 5f": 1, "the rest": 2}, "shares_within_0.3_eV_of_the_conduction_band_bottom_percent": {"Th 5f": 52, "B 2p": 7, "Th 6d": 4, "O 2p": 2, "the rest": 35}, "shares_of_the_highest_filled_state_percent": {"O 2p": 99, "the rest": 1}, "shares_of_the_lowest_empty_state_percent": {"Th 6d": 3, "the rest": 97}}, "structure": {"cell": {"a": 5.666, "c": 20.616}, "sites": [["Cs", "6c", 0, 0, 0.2111], ["Th", "3a", 0, 0, 0], ["B", "6c", 0, 0, 0.3983], ["O", "18h", 0.141, 0.859, 0.6014]], "relaxed_in": "r²SCAN", "starting_structure": "a calculated one, made by putting other elements into a structure from the Materials Project or the Crystallography Open Database and relaxing it with the learned potential PET-OMat"}, "ground_state": {"method": "r²SCAN", "program": "our DFT code", "energy_above_hull_meV_per_atom": 25, "magnetic_order": "none"}, "notes_on_the_results": {"notes": ["The highest energy at which Cs 5p holds most of the states is −6.43 eV, and the next band begins 0.10 eV above that."]}, "run_times": {"this_property": ["Our DFT code, r²SCAN single point with density of states (11 atoms, 6×6×6 k-mesh, 12×12×12 k-mesh for the density of states): 19 s on 16 vCPUs (Intel Xeon)."]}}